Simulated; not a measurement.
{"formula": "FeGe", "space_group": "P2_13", "property": "sound speeds, the Debye temperature, and rough estimates of the thermal conductivity", "method": {"name": "Christoffel's equation for sound, starting from the crystal as relaxed in revPBE+D3", "program": "dft", "run_in": "revPBE+D3", "by_quantity": ["Debye temperature, longitudinal speed of sound, transverse speed of sound: revPBE+D3, from the elastic constants"], "in_general": "The elastic constants, from strained cells in the ground state's own method, give the speeds and the Debye temperature. Cahill's model gives the conductivity of a glass, and Slack's formula a rough one for the crystal, with no scattering calculated and the anharmonicity guessed from Poisson's ratio. In our test on 51 measured crystals, with r²SCAN's elastic constants, Slack's was typically off by a factor of 2.6, either way. The ground state's own program gives the stresses. Our own scripts fit the elastic constants to them, and apply the published formulas."}, "structure": {"cell": {"a": 4.591}, "sites": [["Fe", "4a", 0.1124, 0.1124, 0.1124], ["Ge", "4a", 0.4073, 0.4073, 0.4073]], "relaxed_in": "revPBE+D3", "starting_structure": "a measured one from the Crystallography Open Database"}, "values": {"longitudinal_sound_speed_of_a_polycrystal_in_km/s": 6.04, "shear_sound_speed_of_a_polycrystal_in_km/s": 3.37, "Debye_mean_of_the_sound_speeds_in_km/s": 3.75, "highest_sound_speed_in_any_direction_in_km/s": 6.17, "lowest_sound_speed_in_any_direction_in_km/s": 3.13, "acoustic_impedance_of_a_polycrystal_in_MRayl": 53.3, "Debye_temperature_from_the_elastic_constants_in_K": 486, "least_lattice_thermal_conductivity_at_300_K_by_Cahill's_model_in_W/(m_K)": 1.14, "lattice_thermal_conductivity_at_300_K_by_Slack's_formula_in_W/(m_K)": null}, "notes_on_the_results": {"notes": ["Sound, from the elastic constants by the DFT code's revPBE+D3: in a polycrystal 6.04 km/s lengthwise and 3.37 in shear, from a bulk modulus of 188 GPa, a shear modulus of 100 GPa and a density of 8.82 g/cm³. Its acoustic impedance is 53.3 MRayl.", "The three waves' speeds in km/s are 5.87, 3.54 and 3.54 along a. Over all directions they range from 3.13 to 6.17.", "Debye temperature: 486 K, from a mean speed of 3.75 km/s, which is over the single crystal's directions and weights the slowest waves most.", "Cahill's model gives 1.14 W/(m K) at 300 K for the conductivity that its lattice would have as a glass, which is roughly the least that it could have.", "In revPBE+D3 it is a metal, whose electrons carry and scatter heat, so Slack's estimate is left out."]}, "run_times": {"this_calculation": ["revPBE+D3 relaxation in a fixed cell for the elastic constants, 3 runs (8 atoms, 15×15×15 k-mesh, spin-polarised): from 18 s (1 step) to 5.6 min (4 steps) on 16 vCPUs (AMD EPYC), summing to 11 min."]}}